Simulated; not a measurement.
{"formula": "LaNiP", "space_group": "P6_3/mmc", "property": "phonon spectrum", "method": {"name": "harmonic phonons by finite displacements in r²SCAN", "program": "The DFT code for the forces and phonopy 4.13 for the interpolation, with our own scripts for the force constants and sums", "known_error": "In our tests on crystals that r²SCAN makes metals without moments, the entropy at 298 K was typically 2% from the measured one and at worst 13% too low (13 crystals), the highest optical frequency at Γ, without any longitudinal shift, typically 4% and at worst 14% (14), and the zone's boundary wasn't tested."}, "notes": ["The force constants are from frozen waves at 8 distinct wavevectors, on a superlattice that is at least 16 Å across. The softest waves were calculated again with more k-points.", "The electrons are smeared by 0.15 eV, which weakens any anomaly that comes from the Fermi surface.", "The sums over the modes are given whether or not the crystal survives to each temperature, and leave out anharmonicity, thermal expansion and the electrons' part.", "The k-points can move a metal's low modes far: in our tests a denser mesh raised one by half in one metal, and made a large imaginary one real in another.", "An instability that the Fermi surface causes between the calculated wavevectors could be missed, as could a weak one to a uniform strain.", "The Debye temperature is that of a Debye spectrum with the same mean frequency, and can lie far from the usual one, which rests on the sound waves.", "The dispersion's lines are in the reciprocal axes of the conventional cell, and run from Γ up to the wave that doubles the primitive cell. A point with * is interpolated, which is least sure for the lowest branches, and can make a real mode imaginary."], "structure": {"cell": {"a": 4.014, "c": 16.477}, "sites": [["La", "2a", 0, 0, 0], ["La", "2b", 0, 0, 0.25], ["Ni", "4f", "1/3", "2/3", 0.1236], ["P", "4f", "1/3", "2/3", 0.6255]], "relaxed_in": "r²SCAN", "starting_structure": "a calculated one from the Materials Project"}, "values": {"has_imaginary_modes": false, "highest_frequency_cm-1": 326, "optical_frequencies_at_gamma_cm-1": [54, 54, 56, 56, 87, 87, 90, 90, 111, 112, 112, 116, 122, 122, 124, 125, 130, 131, 131, 133, 133, 204, 209, 240, 242, 276, 276, 279, 279, 282, 282, 285, 285], "frequencies_at_zone_boundary_cm-1": {"A": [28, 28, 28, 28, 47, 47, 78, 78, 78, 78, 114, 114, 115, 115, 118, 118, 118, 118, 128, 128, 131, 131, 131, 131, 206, 206, 242, 242, 279, 279, 279, 279, 284, 284, 284, 284], "M": [83, 88, 91, 94, 96, 98, 100, 103, 106, 115, 122, 125, 133, 134, 135, 136, 137, 137, 139, 140, 180, 181, 184, 185, 186, 197, 209, 217, 310, 310, 310, 311, 311, 311, 312, 312], "L": [85, 85, 93, 93, 98, 98, 102, 102, 109, 109, 125, 125, 134, 134, 135, 135, 137, 137, 138, 138, 181, 181, 184, 184, 191, 191, 214, 214, 310, 310, 311, 311, 311, 311, 312, 312]}, "dispersion_cm-1": {"(ζ, 0, 0)": {"ζ = 0": [0, 0, 0, 54, 54, 56, 56, 87, 87, 90, 90, 111, 112, 112, 116, 122, 122, 124, 125, 130, 131, 131, 133, 133, 204, 209, 240, 242, 276, 276, 279, 279, 282, 282, 285, 285], "ζ = 1/4": [59, 63, 76, 77, 77, 79, 95, 97, 107, 114, 116, 116, 120, 126, 127, 129, 130, 131, 134, 134, 158, 158, 159, 162, 202, 209, 227, 232, 291, 294, 296, 296, 297, 298, 299, 300], "ζ = 1/2": [83, 88, 91, 94, 96, 98, 100, 103, 106, 115, 122, 125, 133, 134, 135, 136, 137, 137, 139, 140, 180, 181, 184, 185, 186, 197, 209, 217, 310, 310, 310, 311, 311, 311, 312, 312]}, "(ζ, ζ, 0)": {"ζ = 0": [0, 0, 0, 54, 54, 56, 56, 87, 87, 90, 90, 111, 112, 112, 116, 122, 122, 124, 125, 130, 131, 131, 133, 133, 204, 209, 240, 242, 276, 276, 279, 279, 282, 282, 285, 285], "ζ = 1/3*": [94, 96, 98, 101, 104, 104, 110, 110, 112, 112, 115, 115, 130, 130, 135, 135, 167, 168, 170, 171, 174, 174, 175, 175, 199, 199, 215, 215, 298, 298, 301, 301, 323, 324, 325, 326], "ζ = 1/2": [83, 88, 91, 94, 96, 98, 100, 103, 106, 115, 122, 125, 133, 134, 135, 136, 137, 137, 139, 140, 180, 181, 184, 185, 186, 197, 209, 217, 310, 310, 310, 311, 311, 311, 312, 312]}, "(0, 0, ζ)": {"ζ = 0": [0, 0, 0, 54, 54, 56, 56, 87, 87, 90, 90, 111, 112, 112, 116, 122, 122, 124, 125, 130, 131, 131, 133, 133, 204, 209, 240, 242, 276, 276, 279, 279, 282, 282, 285, 285], "ζ = 1/4*": [14, 14, 24, 42, 42, 67, 67, 68, 86, 86, 103, 112, 114, 114, 116, 121, 121, 121, 126, 130, 131, 131, 132, 132, 205, 208, 241, 242, 277, 277, 279, 279, 283, 283, 285, 285], "ζ = 1/2": [28, 28, 28, 28, 47, 47, 78, 78, 78, 78, 114, 114, 115, 115, 118, 118, 118, 118, 128, 128, 131, 131, 131, 131, 206, 206, 242, 242, 279, 279, 279, 279, 284, 284, 284, 284]}}, "density_of_states": {"bin_width_cm-1": 20, "percent_of_modes": [0, 0, 1, 4, 14, 12, 20, 6, 8, 4, 5, 3, 0, 0, 8, 12, 2]}, "mean_frequency_cm-1": 171, "mean_frequency_by_element_cm-1": {"La": 106, "Ni": 152, "P": 256}, "debye_temperature_of_the_mean_frequency_K": 329, "widest_gap_cm-1": 34, "branch_groups": [{"branches": 28, "range_cm-1": [0, 242], "kinetic_energy_percent": {"La": 42, "Ni": 40, "P": 18}}, {"branches": 8, "range_cm-1": [276, 326], "kinetic_energy_percent": {"P": 89}}], "zero_point_energy_meV_per_atom": 31.9, "vibrational_free_energy_meV_per_atom": {"50 K": 31, "100 K": 28, "200 K": 9, "298 K": -20, "600 K": -154, "1000 K": -390}, "vibrational_entropy_J_per_K_mol_atoms": {"50 K": 3.1, "100 K": 11.1, "200 K": 24.3, "298 K": 33.3, "600 K": 50.1, "1000 K": 62.7}, "isochoric_heat_capacity_J_per_K_mol_atoms": {"50 K": 7.3, "100 K": 15.6, "200 K": 21.6, "298 K": 23.3, "600 K": 24.5, "1000 K": 24.8}, "isochoric_specific_heat_at_298_K_J_per_g_K": 0.306, "mean_on_site_force_constant_N_per_m": {"La": 101, "Ni": 88, "P": 127}, "rms_displacement_along_one_axis_at_298_K_Å": {"La": 0.08, "Ni": 0.086, "P": 0.08}, "rms_displacement_along_one_axis_at_0_K_Å": {"La": 0.035, "Ni": 0.045, "P": 0.049}, "rms_displacement_by_axis_at_298_K_Å": {"La": {"c": 0.081, "perpendicular to c": 0.079}, "Ni": {"c": 0.097, "perpendicular to c": 0.081}, "P": {"c": 0.09, "perpendicular to c": 0.074}}}, "ground_state": {"method": "r²SCAN", "program": "dft", "energy_above_hull_meV_per_atom": 11, "magnetic_order": "none"}, "notes_on_the_results": {"notes": ["The zone's boundary is listed only where a wave doubles the cell. The softest mode there has 62% of its kinetic energy on La, 25% on Ni and 13% on P, and moves the atoms mostly perpendicular to c.", "The remaining notes are on the crystal's structure and ground state.", "The crystal lies 11 meV per atom above another structure of this formula, in space group P6_3/mmc too but with its atoms arranged differently."]}, "run_times": {"this_property": ["r²SCAN single point (12 atoms, 576 k-points): 37 s on 4 vCPUs (AMD EPYC).", "r²SCAN single point, 51 runs: from 16 s (12 atoms, 1,024 k-points) to 5.0 min (48 atoms, 144 k-points) on 16 vCPUs (AMD EPYC), summing to 2.5 h.", "phonopy, phonon spectrum and thermal properties from given force constants (12 atoms): 2 s on 4 vCPUs (AMD EPYC).", "phonopy, phonon density of states from given force constants (12 atoms): 2 s on 4 vCPUs (AMD EPYC).", "phonopy, phonon dispersion from given force constants (12 atoms): 2 s on 4 vCPUs (AMD EPYC).", "Together these used 40 vCPU-hours."]}}